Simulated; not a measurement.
{"material": "P2₁/c Co₂Al₉(101) on R-3m As(0001)", "family": "joints between two conductors", "design": {"substrate": "As", "film": "Co2Al9", "fit": 1}, "method": "One abrupt interface between two stoichiometric slabs in vacuum, at 0 K, with the film strained to the substrate. Indices are on the axes of each space group's standard setting. Each crystal was relaxed beforehand in r²SCAN+rVV10 in VASP. The learned potential PET-MAD ranked its faces and endings, and with D3 chose the arrangement, and but for magnetic metals and some other magnets set the film's thinning and inner displacements and each slab's far face, which DFT holds as they are. r²SCAN+rVV10 in our DFT code (PAW, 480 eV, dipole correction) relaxed up to 6 Å on each side of the interface, and the same atoms of each slab alone, for up to three pairs of endings. The values are those of the pair with the highest work of separation less the cost of its two cuts, which is the potential's less what the bare slabs gain in DFT. That pair's bare film is then compared, by its shape, with a table, made once beforehand, of the substrates that this library's calculations relaxed for the same cut of its face. Here the most like of them lies clearly above the lowest in a cell that tiles this one, of those with no more paired anions. So the film is also started from that lowest slab, strained to fit, and relaxed and run in the same way as the search's. It ends 0.22 J/m² lower, so the work of separation, the film's bare levels and the contact potential are that film's.", "check_against_measurements": {"summary": "The works were compared with published values for 30 pairs. The 6 pairs of solid elements, whose values rest on estimated surface energies, were 0.27 J/m² off (root mean square), but the 24 of a metal on a carbide, nitride or boride, mostly measured as liquid drops and then raised by 28% (the median by which the solid metals' calculated surface energies exceed their liquids' measured surface tensions), were 1.3 J/m² too high on average, and their differences hardly beat predicting none (1.15 against 1.26 J/m²). The work functions of 41 faces, nearly all of elements, were 0.31 eV off, and 0.11 eV too low on average. Works between other compounds, and the distance, are unchecked. About a fifth of the library was added after this comparison: most of its magnets, ordered alloys and semimetals, every crystal of over 24 atoms, and those with Pr, Nd or a noble gas.", "properties": {"work of separation": {"bar": "missed, with an error in a change of 1.18 J/m², against a bar of 0.45 and 1.44 for predicting no change", "least_change_taken_as_resolved": "1.45 J/m²"}, "contact potential": {"bar": "missed, with an error in a change of 0.41 eV, against a bar of 0.30 and 0.82 for predicting no change", "least_change_taken_as_resolved": "0.45 eV"}}}, "warnings": ["Nothing tests how far the two crystals would react in time, or whether this interface could be grown. Other faces, endings or oxygen contents can give very different values."], "caution": "Some of these results are doubtful; see the notes after them.", "substrate": {"formula": "As", "space_group": "R-3m", "lattice_lengths_A": [3.765, 3.765, 10.711], "face": "(0001)", "cells_in_the_ending": 1, "outer_planes_before_relaxing": "As, As at 1.3 Å", "bare_work_function_eV": 4.44}, "film": {"formula": "Co2Al9", "space_group": "P2_1/c", "lattice_lengths_A": [6.127, 6.216, 8.448], "face": "(101)", "cells_in_the_ending": 1, "outer_planes_before_relaxing": "Co, Al at 0.5 Å, CoAl at 1.0 Å, Al₂ at 1.3 Å", "on_the_relaxed_bare_face": "each element's outermost atom lies at a depth of 0.0 Å for Al and 0.3 Å for Co", "note": "The lattice lengths are the unstrained crystal's, and the bare levels the strained film's.", "bare_work_function_eV": 4.36}, "fit": "1 cell of Co₂Al₉(101) on 6 of As(0001), with [010] along [10-10], in 73.7 Å² and 103 atoms; the film is strained by +4.9% and +3.9% in the plane and −2.7% along its normal", "values": {"work_of_separation_J_per_m2": 1.08, "shortest_distance_across_A": 2.22, "contact_potential_eV": -0.08}, "standard_errors": {}, "definitions": {"work_of_separation_J_per_m2": "The energy to part the interface into two relaxed slabs, with the film still strained.", "shortest_distance_across_A": "The shortest distance between an atom of the substrate and one of the film.", "contact_potential_eV": "The film's work function less the substrate's, on the bare faces that join."}, "search": ["the learned potential PET-MAD, with D3's dispersion, relaxed 48 placings of 3 pairs of endings, and has a work of separation of 1.41 J/m² for this one, against its own bare slabs", "As ends, before relaxing and in one cell of its face, in As, As at 1.3 Å", "Co₂Al₉ ends, before relaxing and in one cell of its face, in Co, Al at 0.5 Å, CoAl at 1.0 Å, Al₂ at 1.3 Å"], "other_endings": ["with Co₂Al₉ ending in CoAl, Al₂ at 0.4 Å, Al₂ at 0.7 Å, Al₂ at 1.1 Å, the search's own cells rank 0.08 J/m² behind in the same DFT, and that pair was taken no further", "with Co₂Al₉ ending in Al, CoAl at 0.5 Å, Al₂ at 0.8 Å, Al₂ at 1.2 Å, the search's own cells rank 0.24 J/m² behind in the same DFT, and that pair was taken no further"], "bonding": "shortest distance across 2.22 Å (Co–As, the film's atom first); contacts within 1.17 times their covalent radii and 0.7 Å of both atoms' shortest: Co–As 6.8 per nm² at 2.22–2.52 Å, Al–As 5.4 per nm² at 2.60–2.75 Å", "structure": {"cell_A": [[0.0, 6.522, 0.0], [-11.296, 0.0, 0.0], [0.0, 0.0, 38.4]], "symbols": "As As As As As As As As As As As As As As As As As As As As As As As As As As As As As As As As As As As As As As As As As As As As As As As As Al Al Al Al Al Al Al Al Co Al Co Al Al Al Al Al Al Al Al Co Al Co Al Al Al Al Al Al Al Al Co Al Co Al Al Al Al Al Al Al Al Co Al Co Al Al Al Al Al Al Al Al Co Al Co", "substrate_atoms": 48, "positions_from_the_learned_potential_A": [[-3.76, 0.0, 6.96], [-5.64, 1.09, 8.26], [-7.53, 2.17, 10.55], [-3.77, 0.0, 11.83], [-5.65, 1.09, 14.12], [-7.54, 2.13, 15.46], [-3.77, 6.49, 17.49], [-5.67, 1.0, 18.77], [-5.64, 3.26, 6.96], [-7.53, 4.35, 8.26], [-9.41, 5.44, 10.55], [-5.65, 3.26, 11.83], [-7.53, 4.35, 14.12], [-9.43, 5.43, 15.41], [-5.65, 3.28, 17.76], [-7.61, 4.32, 19.01], [-11.29, 0.0, 6.96], [-1.88, 1.09, 8.26], [-3.76, 2.17, 10.55], [-0.0, 0.0, 11.83], [-1.88, 1.09, 14.12], [-3.76, 2.19, 15.41], [-0.07, 6.47, 17.85], [-2.03, 1.21, 18.95], [-1.88, 3.26, 6.96], [-3.76, 4.35, 8.26], [-5.65, 5.44, 10.55], [-1.88, 3.26, 11.83], [-3.77, 4.35, 14.12], [-5.66, 5.45, 15.42], [-1.75, 3.46, 17.84], [-3.74, 4.45, 18.97], [-7.53, 0.0, 6.96], [-9.41, 1.09, 8.26], [-11.3, 2.17, 10.55], [-7.53, 0.0, 11.83], [-9.41, 1.09, 14.12], [-0.02, 2.16, 15.42], [-7.52, 6.52, 17.47], [-9.37, 1.05, 18.86], [-9.41, 3.26, 6.96], [-11.29, 4.35, 8.26], [-1.88, 5.44, 10.55], [-9.41, 3.26, 11.83], [-0.0, 4.35, 14.12], [-1.89, 5.44, 15.42], [-9.38, 3.27, 17.6], [-0.12, 4.54, 19.56], [-10.3, 3.8, 31.44], [-1.39, 2.43, 31.14], [-6.77, 4.84, 30.98], [-9.04, 6.27, 30.89], [-4.07, 3.08, 30.74], [-5.83, 0.91, 30.49], [-0.44, 6.08, 30.54], [-3.1, 0.37, 30.34], [-10.54, 1.64, 30.29], [-8.32, 2.36, 29.97], [-6.11, 3.13, 29.45], [-2.24, 4.43, 29.29], [-4.95, 5.3, 28.94], [-10.69, 3.64, 28.84], [-1.18, 1.59, 28.59], [-7.93, 4.83, 28.56], [-9.67, 0.51, 28.3], [-4.05, 2.05, 28.18], [-6.84, 1.14, 27.99], [-2.95, 6.38, 27.93], [-0.72, 5.62, 27.39], [-9.76, 4.84, 26.99], [-5.98, 3.58, 26.98], [-8.71, 2.61, 26.65], [-3.08, 4.28, 26.63], [-4.87, 6.39, 26.37], [-0.2, 3.12, 26.3], [-2.0, 1.04, 26.02], [-7.66, 5.85, 25.95], [-10.39, 0.31, 25.62], [-6.62, 1.57, 25.63], [-4.35, 2.35, 25.19], [-2.1, 3.13, 24.76], [-9.57, 4.4, 24.65], [-1.05, 5.32, 24.37], [-6.66, 3.67, 24.29], [-8.5, 1.62, 24.05], [-3.85, 4.78, 23.99], [-5.59, 0.38, 23.79], [-0.01, 2.16, 23.78], [-2.74, 1.04, 23.46], [-10.24, 6.43, 23.14], [-7.93, 5.61, 22.92], [-5.71, 4.86, 22.41], [-2.0, 3.46, 22.33], [-4.61, 2.62, 21.97], [-10.21, 4.19, 22.08], [-1.0, 6.02, 21.67], [-7.36, 3.25, 21.5], [-8.97, 1.09, 21.39], [-3.72, 5.76, 21.37], [-6.26, 0.43, 21.2], [-2.44, 1.32, 21.14], [-0.16, 2.0, 21.12], [-9.56, 3.14, 19.99]], "relaxed_positions_A": [[-3.76, 0.0, 6.96], [-5.64, 1.09, 8.26], [-7.53, 2.17, 10.55], [-3.77, 0.0, 11.83], [-5.65, 1.09, 14.12], [-7.53, 2.08, 15.51], [-3.78, 6.48, 17.56], [-5.69, 1.01, 18.8], [-5.64, 3.26, 6.96], [-7.53, 4.35, 8.26], [-9.41, 5.44, 10.55], [-5.65, 3.26, 11.83], [-7.53, 4.35, 14.12], [-9.41, 5.45, 15.36], [-5.74, 3.35, 17.97], [-7.52, 4.36, 19.5], [-11.29, 0.0, 6.96], [-1.88, 1.09, 8.26], [-3.76, 2.17, 10.55], [0.0, 0.0, 11.83], [-1.88, 1.09, 14.12], [-3.76, 2.18, 15.41], [-0.1, 6.55, 17.79], [-2.04, 1.16, 18.99], [-1.88, 3.26, 6.96], [-3.76, 4.35, 8.26], [-5.65, 5.44, 10.55], [-1.88, 3.26, 11.83], [-3.77, 4.35, 14.12], [-5.68, 5.44, 15.39], [-1.8, 3.35, 17.78], [-3.71, 4.43, 19.03], [-7.53, 0.0, 6.96], [-9.41, 1.09, 8.26], [-11.3, 2.17, 10.55], [-7.53, 0.0, 11.83], [-9.41, 1.09, 14.12], [-0.01, 2.15, 15.43], [-7.51, 6.59, 17.44], [-9.37, 1.05, 18.83], [-9.41, 3.26, 6.96], [-11.29, 4.35, 8.26], [-1.88, 5.44, 10.55], [-9.41, 3.26, 11.83], [0.0, 4.35, 14.12], [-1.88, 5.44, 15.41], [-9.35, 3.42, 17.86], [0.03, 4.36, 19.32], [-10.25, 3.69, 31.52], [-1.35, 2.32, 31.22], [-6.73, 4.73, 31.07], [-9.0, 6.15, 30.98], [-4.03, 2.96, 30.83], [-5.79, 0.8, 30.57], [-0.4, 5.96, 30.62], [-3.06, 0.25, 30.43], [-10.5, 1.53, 30.37], [-8.27, 2.24, 30.05], [-6.07, 3.02, 29.53], [-2.2, 4.31, 29.38], [-4.91, 5.18, 29.02], [-10.65, 3.52, 28.92], [-1.14, 1.47, 28.67], [-7.89, 4.71, 28.64], [-9.63, 0.39, 28.38], [-4.0, 1.94, 28.26], [-6.8, 1.02, 28.07], [-2.91, 6.27, 28.02], [-0.68, 5.5, 27.48], [-9.72, 4.72, 27.08], [-5.94, 3.47, 27.06], [-8.67, 2.5, 26.74], [-3.04, 4.17, 26.72], [-4.83, 6.27, 26.46], [-0.16, 3.01, 26.38], [-1.96, 0.92, 26.1], [-7.62, 5.74, 26.04], [-10.32, 0.21, 25.73], [-6.55, 1.47, 25.72], [-4.32, 2.26, 25.21], [-2.05, 3.01, 24.83], [-9.54, 4.26, 24.72], [-0.99, 5.22, 24.49], [-6.62, 3.61, 24.42], [-8.41, 1.48, 24.12], [-3.76, 4.7, 24.03], [-5.56, 0.29, 23.8], [0.05, 2.04, 23.85], [-2.69, 0.98, 23.51], [-10.18, 6.3, 23.28], [-7.9, 5.45, 22.97], [-5.64, 4.71, 22.5], [-1.91, 3.39, 22.38], [-4.51, 2.45, 21.96], [-10.27, 4.14, 22.12], [-0.97, 6.03, 21.87], [-7.26, 2.96, 21.72], [-8.95, 0.89, 21.47], [-3.72, 5.79, 21.42], [-6.34, 0.15, 21.16], [-2.39, 1.28, 21.18], [-0.1, 1.94, 21.13], [-9.37, 2.97, 20.22]], "largest_force_eV_per_A": 0.05}, "notes_on_the_results": {"warnings": ["As has few states at its Fermi level, which its faces, strain or doping can therefore move, and it's calculated without spin–orbit coupling.", "Alone, the slab of Co₂Al₉ has rearranged, moving an atom of Co by 2.2 Å. Its bare levels are that slab's, and the work is measured against it.", "The joined cell is the search's own, and wasn't started again from the lower bare film, so it may not be the lowest. A lower one would have a higher work, and could have another line-up and dipole.", "The comparison with measurements had each search's own bare slabs and joined cell, so it doesn't test a work that is found this way."]}, "run_times": ["structure search with the learned potential PET-MAD and D3 (103 atoms): 278 s on 16 vCPUs (AMD EPYC).", "r²SCAN+rVV10 relaxation of a slab in our DFT code, 7 runs (48 to 103 atoms): 37 to 525 s each on 16 vCPUs (AMD EPYC).", "r²SCAN+rVV10 single point of a slab in our DFT code, 7 runs (48 to 103 atoms): 68 to 392 s each on 16 vCPUs (AMD EPYC, Intel Xeon).", "r²SCAN+rVV10 relaxation of the film that starts from the table's slab in our DFT code (55 atoms): 77 s on 16 vCPUs (Intel Xeon).", "r²SCAN+rVV10 single point of the film that starts from the table's slab in our DFT code (55 atoms): 190 s on 16 vCPUs (Intel Xeon)."]}